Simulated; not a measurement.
{"formula": "Co2Ni3Ir", "space_group": "C2/m", "property": "magnetic ground state among collinear orders", "method": {"name": "r²SCAN", "program": "dft", "known_error": "On metals of V to Ni other than oxides and halides in our tests, it told rightly whether a magnet has a net moment or is an antiferromagnet in 82 of 96, made strong magnets' net moments 14% too large on average, and gave moments to 13 of 22 that have no magnetic order. Its competing phases and elements may have used any of our builds. Put on one zero, their energies agreed within 0.13 meV per atom in nine of ten, but about one magnetic run in fifty ended in another state."}, "notes": ["The moments are spins alone, and a site's is that within a sphere whose radius is about 0.4 of its atom's shortest bond.", "A label such as Co1 counts that element's sites, in the structure's order.", "The values with spin–orbit coupling rest on a further run, with no atom moved and the spins started along c. All the others leave it out.", "Moments that are too large can reverse the polarisation's sign, as they do in iron.", "r²SCAN puts the magnetic metals Cr, Fe and Co too low in energy beside many of their compounds, so one that has been made can seem unstable, most of all where that element is among its competing phases.", "In our tests r²SCAN made most magnetic metals' net moments too large, a few by over half. A weak moment can be several times too large, and even a large one may not be real.", "The magnetic orders were compared without spin–orbit coupling, which is strong on Ir, and can change which is lowest."], "caution": "Some of these results are doubtful; see the notes after them.", "structure": {"cell": {"a": 15.292, "b": 2.571, "c": 8.189, "beta": 121.93}, "sites": [["Co", "4i", 0.0617, 0, 0.4299], ["Co", "4i", 0.2719, 0, 0.4012], ["Ni", "4i", 0.0549, 0, 0.9343], ["Ni", "4i", 0.2803, 0, 0.901], ["Ni", "4i", 0.3901, 0, 0.7643], ["Ir", "4i", 0.3899, 0, 0.2665]], "relaxed_in": "r²SCAN", "starting_structure": "a calculated one from the Alexandria database"}, "values": {"magnetic_order": "ferromagnetic", "kind_of_order_is_decided_in_this_method": true, "net_moment_μB_per_formula_unit": 6.79, "magnetisation_T": 1.16, "site_moments_μB": {"Co1": 2.0, "Co2": 2.04, "Ni1": 0.78, "Ni2": 0.82, "Ni3": 0.88, "Ir": 0.73}, "spin_polarisation_at_fermi_level_percent": -57, "with_spin_orbit": {"sizes_of_spin_moments_μB": {"Co": 2.02, "Ni": 0.83, "Ir": 0.7}, "net_spin_moment_μB_per_formula_unit": 6.79}, "without_it_on_the_same_k_points": {"sizes_of_spin_moments_μB": {"Co": 2.03, "Ni": 0.85, "Ir": 0.76}, "net_spin_moment_μB_per_formula_unit": 6.91}, "list_of_orders": [{"order": "parallel spins", "energy_meV_per_magnetic_atom": 0}, {"order": "spins opposed in none of the Co2–Co2 pairs at 2.42 Å, none of the Ni1–Ni1 pairs at 2.43 Å, none of the Co1–Ni3 pairs at 2.44 Å, none of the Co2–Ni3 pairs at 2.46 Å and all of the Ni2–Ni2 pairs at 2.59 Å (0.1 μB on Ir)", "energy_meV_per_magnetic_atom": 35}, {"order": "spins opposed in none of the Co2–Co2 pairs at 2.42 Å, all of the Ni1–Ni1 pairs at 2.43 Å, none of the Co1–Ni3 pairs at 2.44 Å, none of the Co2–Ni3 pairs at 2.46 Å and all of the Ni2–Ni2 pairs at 2.59 Å (0.3 to 0.9 μB on Ni and 0.5 μB on Ir)", "energy_meV_per_magnetic_atom": 37}, {"order": "spins opposed in all of the Co2–Co2 pairs at 2.42 Å, all of the Ni1–Ni1 pairs at 2.43 Å, none of the Co1–Ni3 pairs at 2.44 Å, all of the Co2–Ni3 pairs at 2.46 Å and all of the Ni2–Ni2 pairs at 2.59 Å (0.5 μB on Ni and 0.1 μB on Ir)", "energy_meV_per_magnetic_atom": 109}]}, "ground_state": {"method": "r²SCAN", "program": "dft", "energy_above_hull_meV_per_atom": 55}, "notes_on_the_results": {"notes": ["By their coarse meshes of k-points, the list's energies can be several meV off.", "The polarisation is averaged over about 0.1 eV, and is negative since it favours the minority spin.", "This is the lowest state found from 47 collinear starts. The list's distances and energies, per Co or Ni atom, are from rougher runs with fewer k-points, on the structure relaxed from parallel spins. With the two compared states relaxed and with the full k-points, the best other state lies 32 meV per Co or Ni atom higher. The list leaves out further states, from +44 up."]}}